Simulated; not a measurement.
{"fragment": "OSiO", "formula": "SiO2", "face": "NiSi(111)", "about": "Part of a survey of atoms and small clusters of C, B, Si and P, some with N or O, which a precursor or co-reactant might leave in the thermal atomic layer deposition of NiSi on itself. The slab was cut from the crystal at rev-vdW-DF2's lattice (a = 5.156, b = 3.364, c = 5.600 Å), and is 8.2 Å thick, with its lowest 57% of atoms held and Ni and Si outermost. In rev-vdW-DF2 it had the lowest surface energy, by only 1 to 3%, of 39 endings of 9 low-index faces that aren't polar, each in its smallest cell, at chemical potentials midway between those of the film's equilibria with its two neighbouring solids. In rev-vdW-DF2's tests of this slab with Cl, CO and an adatom, a finer k-mesh than the energies' moved an energy of adsorption by up to 0.01 eV (0.8%), a wider cell (where the site was the same) by 0.009 eV (0.7%), and more held layers by 0.03 eV (2.3%), where the percentages are of those energies' mean size.", "method": "Plane-wave PAW DFT. rev-vdW-DF2 made the structures and vibrations, from starts that learned potentials proposed, and r²SCAN+rVV10, optB88-vdW and RPBE are single points on those structures. optB88-vdW is close kin to rev-vdW-DF2, so their agreement shows little, and RPBE has no dispersion, so it binds large fragments too weakly. A star marks what is adsorbed. Each fragment is alone in its cell on a clean face, where a film that grows is crowded and rough. Energies are electronic, with no zero-point energy unless they say so. The slab is Ni42Si48, with its lowest 51 atoms held, in a cell of 1.16 nm² by 22.5 Å, with a dipole correction. Its k-mesh is 2×2 shifted for structures and 3×3 shifted for energies, which are extrapolated from a Gaussian smearing of 0.2 eV. Each energy had a search for lower electronic states. rev-vdW-DF2's also tested for a magnet, and the other methods have spin only where it found one. Free molecules and solids were relaxed in rev-vdW-DF2 too, in cells and meshes of their own, and each method has one cutoff for them and the slab. Atoms count as bonded within 1.22 times the sum of their covalent radii plus 0.1 Å, and hollows of different stacking aren't told apart. Wavenumbers are with the slab held still, so by the reduced mass the stretch of a bond to one of its atoms is too low, by up to about half where that atom is much the lighter.", "search": "The learned potential PET-MAD relaxed 112 starts, which were made by docking it at random sites. It then tried 64 changes to the lowest. Another learned potential relaxed 144 more starts. DFT relaxed 5 of the proposed structures.", "known_errors": ["Against 9 binding energies of H, O and small molecules on Ru, Rh and Ir, derived from measurements, the mean absolute error was 0.33 eV (29% of the mean size) in rev-vdW-DF2, 0.49 (43%) in r²SCAN+rVV10, 0.33 (29%) in optB88-vdW and 0.29 (25%) in RPBE. In rev-vdW-DF2, all of them were too strong. RPBE's error is mostly that of NH₃ and two alkanes, which it binds too weakly or not at all. In rev-vdW-DF2, 7 differences between them of over 0.2 eV (0.61 on average) were 25% off, and 100% had the right sign. So rev-vdW-DF2 missed our pass mark (0.2 eV and 25%, with differences under 50% off and 85% right in sign). Trends between faces are barely tested. No measured case had a halogen, a precursor or a large ligand, or was on Mo or a compound.", "No measured case had B, Si, P, a bare cluster or a C–C scission, and the error in an energy of formation grows with each atom.", "A random 75 early fragments were searched again, about three times as hard and from another seed. In rev-vdW-DF2 that found a state over 0.1 eV lower (3% of a mean formation energy) in 6 of them, by at most 0.8 eV. The larger ones among them had had about 50 to 65 starts on PET-MAD, where later ones have 112."], "formation_energy_eV": {"reaction": "2 H2O(g) + SiH4(g) → OSiO* + 4 H2(g)", "rev-vdW-DF2": -2.88, "r²SCAN+rVV10": -2.99, "optB88-vdW": -3.06, "RPBE": -1.9, "range": "1.16 eV, 43% of their mean size (0.18 eV without RPBE)", "signs": "agree"}, "in_rev-vdW-DF2": {"bonded": "O to 1 Si (×2); Si to 3 Si", "bonds_to_the_slab_Å": {"O1–Si(s)": [1.67], "Si2–Si(s)": [2.53, 2.89, 2.91], "O3–Si(s)": [1.67]}, "own_bonds_Å": {"O1–Si2": 1.7, "Si2–O3": 1.7}, "bader_charge_e": -1.64, "bader_charges_e": {"O1": -1.61, "Si2": 1.58, "O3": -1.61}, "work_function_eV": {"clean": 4.92, "with_it": 5.08}, "largest_move_of_a_slab_atom_Å": 0.31, "poses_and_their_eV_above_it_on_the_structures_mesh": [["O to 1 Si (×2); Si to 3 Si", 0.0], ["O to 1 Si (×2); Si to 3 Si", 0.04], ["O to 1 Si (×2); Si to 2 Ni and 3 Si", 0.06], ["O to 1 Si; Si to 1 Ni and 3 Si; O to 1 Ni and 1 Si", 0.23], ["O to 1 Ni and 1 Si; Si to 1 Ni and 3 Si; O to 1 Si", 0.32]], "structure_Å": "O1 0.00 0.00 1.59; Si2 -1.46 -0.83 1.86; O3 -1.12 -2.45 1.44; Si(s) 0.56 0.19 0.03; Si(s) -2.71 -0.36 -0.29; Si(s) -0.84 -2.80 -0.17"}, "run_times": ["a search for a fragment's poses with the learned potential PET-MAD (93 atoms): 813 s on 16 vCPUs (Intel Xeon).", "relaxations with a learned potential, and not DFT (93 atoms): 18 s on one shared H100.", "rev-vdW-DF2 relaxation of a slab, 6 runs (90 to 93 atoms): 40 to 112 s each on 16 vCPUs (AMD EPYC, Intel Xeon).", "rev-vdW-DF2 single point on a slab, with a search for lower electronic states, 3 runs (90 to 93 atoms): 17 to 500 s each on 16 vCPUs (AMD EPYC, Intel Xeon).", "r²SCAN+rVV10 single point on a slab, with a search for lower electronic states, 2 runs (90 to 93 atoms): 106 to 173 s each on 16 vCPUs (AMD EPYC).", "optB88-vdW single point on a slab, with a search for lower electronic states, 2 runs (90 to 93 atoms): 37 to 111 s each on 16 vCPUs (AMD EPYC, Intel Xeon).", "RPBE single point on a slab, with a search for lower electronic states, 2 runs (90 to 93 atoms): 27 to 42 s each on 16 vCPUs (AMD EPYC).", "rev-vdW-DF2 force constants of an adsorbate by finite differences in the DFT code (93 atoms): 473 s on 16 vCPUs (Intel Xeon)."]}